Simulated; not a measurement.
{"formula": "NaI", "space_group": "Fm-3m", "property": "spin–orbit splittings at the band edges", "method": {"name": "r²SCAN with spin–orbit coupling", "program": "dft", "known_error": "In our tests on 11 semiconductors with no atom heavier than tellurium, r²SCAN's split-off energies were typically 5% under the measured ones (in Carrier and Wei, arXiv:cond-mat/0403409), while its gaps are usually too narrow, and its spin splittings have had only one test against measurement (Sakano et al., arXiv:1205.3005)."}, "notes": ["The bands, and so the gap, were made self-consistent with spin–orbit coupling, with no atom moved.", "The crystal has an inversion, which with time reversal keeps every level twofold, so no band's spins are split.", "The remaining notes are on the crystal's structure and ground state.", "The gap of a halide in r²SCAN+rVV10 is typically 25 to 35% too narrow, by our tests.", "With spin–orbit coupling a gap in r²SCAN+rVV10 is usually too narrow, so it needn't be nearer the real one than the gap without."], "values": {"r²SCAN_gap_without_the_coupling_eV": 4.54, "r²SCAN_gap_with_the_coupling_eV": 4.21, "valence_top_at": "Γ", "conduction_bottom_at": "Γ", "valence_split_off_energy_eV": 1.07, "valence_spin_splitting_meV": 0, "valence_spin_splitting_coefficient_α_eV_Å": 0, "conduction_spin_splitting_meV": 0, "conduction_spin_splitting_coefficient_α_eV_Å": 0}, "measured": ["The measured band gap is 5.9 eV, at 300 K, taken here to be of the form with space group Fm-3m (quoted by Mishra and Makov, Materials, 2022).", "A measured gap includes the effects of vibrations and of spin–orbit coupling, which usually narrow it, and an optical one is lower again by the exciton's binding. Where the gap is indirect, a value that isn't said to be direct or indirect may be the lowest direct gap.", "Measured: band gap 5.9 eV (300 K, Tl-activated scintillator).", "Measured: band gap 5.96 eV (from Wannier series limit, n=1 and 2 lines, optical exciton series)."], "structure": {"cell": {"a": 6.396}, "sites": [["Na", "4a", 0, 0, 0], ["I", "4b", 0.5, 0.5, 0.5]], "relaxed_in": "r²SCAN+rVV10", "starting_structure": "a measured one from the Crystallography Open Database"}, "ground_state": {"method": "r²SCAN+rVV10", "program": "dft", "energy_above_hull_meV_per_atom": 0, "magnetic_order": "none"}, "notes_on_the_results": {"notes": ["Without the coupling, the valence edge at Γ is a threefold level. With it, the edge there is fourfold, counting spins, and a twofold level lies 1.07 eV lower, which is the split-off energy.", "Without the coupling, the conduction edge isn't a threefold level that lies clear of the other bands, so it gets no split-off energy.", "The remaining notes are on the crystal's structure and ground state.", "The paper that quotes that gap has it only as the heading of a column, which also lists two silver halides' gaps at about the values that optical absorption gives at 4.2 K (Joesten, thesis, 1966)."]}, "run_times": {"this_property": ["r²SCAN single point, 2 runs (2 atoms): 3 s (5×5×5 k-mesh) and 4 s (8×8×8 k-mesh) on 4 vCPUs (AMD EPYC).", "r²SCAN single point with band energies, 2 runs (2 atoms, 5×5×5 k-mesh): 3 s (bands at 47 k-points) and 4 s (bands at 2 k-points) on 4 vCPUs (AMD EPYC).", "r²SCAN+SOC single point with band energies (2 atoms, 5×5×5 k-mesh, with a search for the band edges over many further k-points): 4 s on 4 vCPUs (AMD EPYC).", "Together these used 72 vCPU-seconds."]}}